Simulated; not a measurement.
{"material": "amorphous SiO₂/largely crystalline HfO₂ with an oxide layer of Ag", "family": "dipole layers between amorphous silica and largely crystalline hafnia", "design": {"dopant": "Ag", "codopant": null, "share": 50}, "added_cations_1e14_per_cm2": {"Ag": 7.26}, "method": "Learned potentials made this structure. NEP89 quenched the two films, and PET-MAD relaxed them, and then, with every mass set to 25 u, melted the middle of the stack at 5000 K, held it at 3200 K for 4.5 ps, cooled it to 1400 K in 9 ps and then to 100 K, and relaxed it. r²SCAN at 500 eV (PAW, Γ point, dipole correction) then relaxed it for up to 12 steps, towards 0.12 eV/Å. Atoms tagged 0 stayed where the potentials put them, and those tagged 2 moved as one body. The undoped stacks' and crystalline oxides' values were calculated beforehand in the DFT code, with the same PAW files. A threshold shift is the vacuum step of a blank, which is the same stack with a layer of HfO₂, less this stack's.", "check_against_measurements": "This method missed its check: for six elements, differences between mean shifts were 0.32 V off, where 0.25 was allowed and predicting no change gives 0.44. That supports a large change's direction, and not its size. The other quantities are unchecked. No measured shift was compared for Ag.", "limits": "There is no silicon channel, gate metal or fixed charge, and the layer was put at the interface by hand. The potentials have no explicit long-range electrostatics. PET-MAD's energies favour large dipoles more than r²SCAN's do, so it probably exaggerates differences between layers. The slab's free faces can set its gap. The melt's height is fixed by an assumed volume for each oxide, which the added thickness mostly repeats.", "note": "This is one small glass. Its step scatters from glass to glass by 0.6 to 1.2 V, depending on the layer, so only the mean of many is a prediction. A state's shares are as the DFT code divides it among the atoms, and another division would give other shares.", "zero_of_the_shifts": "The blank only adds HfO₂ to HfO₂, which should shift nothing, yet its vacuum step lies 0.26 ± 0.05 V from that of the stack with no layer, for an unknown cause. So the zero of these shifts is unsure by about that much, and those from the blank were mostly more negative than the measured ones.", "threshold_shift_of_all_cells_V": {"mean": -0.943, "standard_error": 0.082, "cells": 121, "mean_from_the_stack_with_no_layer": -0.669}, "r2SCAN": {"vacuum_step_hafnia_less_silica_eV": 0.071, "slab_gap_eV": 2.48, "highest_filled_state_shares": {"Si": 0.0, "O": 0.63, "Hf": 0.03, "Ag": 0.34}, "lowest_empty_state_shares": {"Si": 0.03, "O": 0.41, "Hf": 0.04, "Ag": 0.52}, "threshold_shift_V": -1.615, "largest_force_left_eV_per_angstrom": 0.077, "dopants": {"Ag": {"effective_coordination_number": 2.97, "oxygen_bond_angstrom": 2.286, "share_of_its_oxygens_on_Si": 0.1, "share_of_its_oxygens_on_Hf": 0.95}}, "Si_O_Si_bridges": 46, "oxygens_on_one_Si": 4, "O_O_bonds": 0}, "structure_from_the_learned_potentials": {"cell_angstrom": [10.5, 10.5, 28.0], "elements": "Si O Si Si Si O O O O Si O O Si O O O O O Si O O Si O O Si Si O Si O Si O O O O Si O O Si O Si O O O Si Si O Si Si Si O Si O O O Si O O O O O O O O Si O O O O O Si O O Hf O Hf O O O O O O Hf O O O Hf Hf O Hf O O Hf Hf Hf O O Hf O Hf O O Hf Hf Hf O Hf O O O Hf O O Hf Hf Hf O O O O O O Hf O O Hf O O O O O O O O O O Hf O O Hf Hf O O O O Ag Ag Ag O Ag Ag O O O Ag Ag Ag", "tags": "000010011100010000011100110110011101101110000110110000111001101111001000221212122212212122222111211121122122221122122121122111222221111112111111111111111111", "positions_angstrom": [[8.664, 9.329, 6.004], [10.185, 8.838, 5.943], [7.684, 6.596, 5.857], [7.259, 2.282, 8.283], [7.844, 9.53, 12.538], [2.057, 10.131, 5.925], [5.978, 1.662, 7.489], [2.304, 6.063, 11.242], [4.348, 7.699, 11.702], [2.744, 2.324, 8.924], [9.453, 3.037, 5.01], [3.985, 9.291, 7.4], [4.941, 5.082, 6.03], [10.293, 0.239, 9.362], [10.035, 4.465, 7.259], [1.264, 8.725, 7.988], [8.048, 9.364, 7.524], [1.68, 3.224, 8.056], [7.469, 8.053, 8.323], [3.874, 10.464, 11.971], [3.503, 7.396, 9.258], [2.408, 0.411, 11.362], [6.226, 5.941, 5.514], [8.746, 0.332, 5.393], [5.141, 4.4, 9.004], [3.735, 6.592, 10.652], [8.416, 2.32, 7.167], [9.215, 0.949, 10.354], [4.074, 3.206, 9.146], [5.539, 1.998, 5.943], [4.389, 0.881, 5.673], [9.962, 6.213, 11.494], [10.478, 8.325, 10.281], [7.908, 1.553, 9.574], [3.386, 0.126, 6.714], [2.377, 1.782, 10.43], [0.514, 4.915, 9.672], [2.026, 5.938, 5.877], [8.499, 10.416, 11.342], [4.856, 9.26, 11.498], [6.632, 3.682, 8.956], [6.88, 1.986, 5.02], [7.811, 8.13, 5.255], [4.512, 8.522, 8.701], [0.859, 4.606, 8.173], [9.842, 2.123, 11.282], [10.254, 2.981, 12.608], [1.22, 8.806, 6.367], [0.818, 5.368, 11.175], [4.822, 5.401, 10.285], [9.922, 4.499, 5.63], [8.8, 5.603, 5.235], [1.813, 5.718, 7.478], [5.887, 7.891, 8.182], [9.231, 7.57, 10.951], [0.889, 4.071, 12.14], [6.241, 9.456, 12.294], [4.932, 5.23, 7.633], [3.539, 5.602, 5.412], [2.09, 9.757, 10.246], [1.427, 0.432, 12.618], [0.9, 5.006, 5.114], [5.01, 9.502, 9.9], [0.775, 9.394, 9.395], [8.033, 7.753, 9.829], [8.535, 8.081, 12.324], [4.967, 3.49, 5.719], [1.839, 7.519, 5.624], [0.648, 8.706, 14.418], [8.409, 1.913, 5.596], [7.998, 6.759, 7.471], [3.024, 1.074, 7.958], [6.23, 5.226, 21.464], [7.342, 3.477, 21.174], [7.931, 1.015, 15.446], [10.064, 10.474, 20.976], [8.512, 2.883, 16.039], [7.673, 1.728, 22.988], [9.921, 8.282, 17.074], [4.864, 1.724, 22.94], [10.062, 3.47, 20.972], [3.566, 10.474, 22.563], [6.455, 1.859, 14.264], [2.094, 10.473, 21.171], [7.344, 10.479, 21.174], [6.967, 0.141, 18.655], [0.979, 1.724, 21.453], [5.066, 4.591, 13.982], [0.98, 8.724, 21.456], [2.422, 8.725, 22.986], [2.421, 1.726, 22.979], [8.818, 3.474, 22.561], [0.98, 5.223, 21.454], [1.55, 4.962, 17.403], [8.871, 0.306, 18.518], [9.026, 3.822, 13.257], [6.231, 8.728, 21.462], [5.755, 7.086, 16.896], [10.237, 7.007, 18.742], [5.954, 5.07, 19.316], [4.814, 10.477, 20.98], [6.363, 6.942, 18.732], [0.156, 7.166, 15.545], [8.818, 10.476, 22.563], [7.675, 5.225, 22.99], [2.432, 1.873, 17.2], [10.116, 1.725, 22.932], [4.865, 5.225, 22.939], [2.093, 6.974, 21.172], [6.228, 1.727, 21.463], [4.044, 1.456, 18.291], [1.187, 5.336, 15.15], [3.567, 6.973, 22.564], [3.564, 3.474, 22.563], [0.112, 10.168, 17.842], [10.061, 6.973, 20.972], [4.864, 8.724, 22.936], [0.916, 5.389, 19.281], [2.421, 5.224, 22.985], [3.392, 2.242, 15.446], [6.394, 1.887, 19.361], [8.82, 6.974, 22.564], [7.674, 8.73, 22.99], [1.123, 1.22, 18.738], [4.927, 3.25, 18.763], [3.116, 3.848, 18.0], [4.813, 6.974, 20.979], [10.116, 5.222, 22.929], [4.813, 3.474, 20.98], [2.093, 3.476, 21.168], [10.116, 8.719, 22.932], [9.807, 0.353, 15.929], [0.742, 8.745, 19.258], [6.215, 8.87, 19.308], [6.689, 0.271, 16.737], [0.805, 0.157, 14.576], [0.824, 3.177, 16.678], [7.342, 6.978, 21.179], [9.922, 4.061, 15.267], [5.139, 3.033, 15.172], [5.77, 3.532, 16.972], [8.267, 6.785, 18.665], [9.166, 6.014, 14.781], [1.772, 0.097, 16.362], [9.823, 2.807, 18.792], [3.314, 9.961, 19.161], [7.34, 6.537, 15.636], [0.206, 2.271, 14.018], [7.08, 4.761, 13.333], [6.84, 2.085, 12.105], [10.019, 5.43, 17.126], [8.209, 10.186, 13.93], [1.651, 6.988, 17.101], [3.701, 7.158, 16.841], [7.844, 4.466, 17.653], [3.104, 5.217, 14.317]]}, "structure_after_r2SCAN": {"cell_angstrom": [10.5, 10.5, 28.0], "elements": "Si O Si Si Si O O O O Si O O Si O O O O O Si O O Si O O Si Si O Si O Si O O O O Si O O Si O Si O O O Si Si O Si Si Si O Si O O O Si O O O O O O O O Si O O O O O Si O O Hf O Hf O O O O O O Hf O O O Hf Hf O Hf O O Hf Hf Hf O O Hf O Hf O O Hf Hf Hf O Hf O O O Hf O O Hf Hf Hf O O O O O O Hf O O Hf O O O O O O O O O O Hf O O Hf Hf O O O O Ag Ag Ag O Ag Ag O O O Ag Ag Ag", "tags": "000010011100010000011100110110011101101110000110110000111001101111001000221212122212212122222111211121122122221122122121122111222221111112111111111111111111", "positions_angstrom": [[8.664, 9.329, 6.004], [10.185, 8.838, 5.943], [7.684, 6.596, 5.857], [7.259, 2.282, 8.283], [7.829, 9.608, 12.378], [2.057, 10.131, 5.925], [5.978, 1.662, 7.489], [2.309, 6.042, 11.214], [4.333, 7.716, 11.697], [2.755, 2.33, 8.918], [9.453, 3.037, 5.01], [3.985, 9.291, 7.4], [4.941, 5.082, 6.03], [10.311, 0.268, 9.215], [10.035, 4.465, 7.259], [1.264, 8.725, 7.988], [8.048, 9.364, 7.524], [1.68, 3.224, 8.056], [7.469, 8.053, 8.323], [3.795, 10.451, 11.988], [3.509, 7.39, 9.253], [2.359, 0.441, 11.349], [6.226, 5.941, 5.514], [8.746, 0.332, 5.393], [5.148, 4.41, 9.007], [3.741, 6.595, 10.654], [8.416, 2.32, 7.167], [9.202, 0.904, 10.22], [4.085, 3.215, 9.12], [5.539, 1.998, 5.943], [4.389, 0.881, 5.673], [9.993, 6.296, 11.507], [10.443, 8.368, 10.242], [7.856, 1.515, 9.537], [3.386, 0.126, 6.714], [2.398, 1.809, 10.418], [0.465, 4.982, 9.64], [2.026, 5.938, 5.877], [8.514, 10.253, 11.066], [4.813, 9.291, 11.498], [6.64, 3.686, 8.963], [6.88, 1.986, 5.02], [7.811, 8.13, 5.255], [4.512, 8.522, 8.701], [0.859, 4.606, 8.173], [9.788, 2.104, 11.116], [10.069, 3.038, 12.415], [1.22, 8.806, 6.367], [0.798, 5.403, 11.148], [4.841, 5.413, 10.283], [9.922, 4.499, 5.63], [8.8, 5.603, 5.235], [1.813, 5.718, 7.478], [5.887, 7.891, 8.182], [9.215, 7.616, 10.952], [0.794, 4.063, 12.043], [6.216, 9.514, 12.257], [4.932, 5.23, 7.633], [3.539, 5.602, 5.412], [2.063, 9.787, 10.226], [1.296, 0.527, 12.52], [0.9, 5.006, 5.114], [4.972, 9.52, 9.896], [0.762, 9.418, 9.366], [8.016, 7.712, 9.819], [8.467, 8.117, 12.306], [4.967, 3.49, 5.719], [1.839, 7.519, 5.624], [0.26, 8.805, 14.089], [8.409, 1.913, 5.596], [7.998, 6.759, 7.471], [3.024, 1.074, 7.958], [5.794, 5.341, 21.053], [6.906, 3.591, 20.762], [7.603, 1.216, 15.15], [9.627, 10.588, 20.565], [8.126, 3.065, 15.741], [7.237, 1.842, 22.576], [9.487, 8.419, 16.718], [4.428, 1.838, 22.528], [9.626, 3.584, 20.561], [3.13, 10.588, 22.151], [6.179, 1.962, 13.863], [1.658, 10.587, 20.759], [6.908, 10.593, 20.763], [6.468, 0.258, 18.263], [0.542, 1.838, 21.042], [4.7, 4.637, 13.647], [0.544, 8.838, 21.044], [1.986, 8.839, 22.574], [1.985, 1.841, 22.568], [8.382, 3.588, 22.149], [0.544, 5.337, 21.043], [1.193, 5.13, 17.046], [8.363, 0.335, 18.207], [8.781, 3.913, 12.878], [5.795, 8.842, 21.051], [5.32, 7.31, 16.516], [9.78, 7.116, 18.363], [5.506, 5.182, 18.899], [4.378, 10.591, 20.568], [5.897, 7.066, 18.355], [-0.278, 7.294, 15.212], [8.381, 10.59, 22.151], [7.239, 5.339, 22.579], [2.003, 2.01, 16.869], [9.68, 1.839, 22.521], [4.428, 5.34, 22.527], [1.656, 7.088, 20.761], [5.792, 1.841, 21.052], [3.582, 1.565, 17.98], [0.802, 5.484, 14.78], [3.131, 7.087, 22.153], [3.128, 3.588, 22.152], [-0.329, 10.32, 17.607], [9.625, 7.087, 20.561], [4.428, 8.838, 22.524], [0.504, 5.526, 18.888], [1.985, 5.338, 22.573], [2.984, 2.307, 15.109], [5.979, 2.023, 18.949], [8.384, 7.089, 22.152], [7.238, 8.845, 22.578], [0.657, 1.404, 18.431], [4.508, 3.368, 18.377], [2.724, 3.99, 17.629], [4.377, 7.089, 20.568], [9.68, 5.336, 22.518], [4.377, 3.588, 20.569], [1.657, 3.59, 20.756], [9.68, 8.834, 22.52], [9.42, 0.554, 15.779], [0.337, 8.825, 18.885], [5.747, 8.985, 18.904], [6.271, 0.449, 16.327], [0.358, 0.236, 14.353], [0.44, 3.361, 16.359], [6.906, 7.092, 20.768], [9.561, 4.219, 14.971], [4.75, 3.044, 14.777], [5.345, 3.591, 16.556], [7.801, 6.872, 18.25], [8.711, 6.107, 14.429], [1.363, 0.187, 16.097], [9.265, 2.914, 18.398], [2.921, 9.973, 18.73], [6.932, 6.752, 15.323], [-0.134, 2.343, 13.849], [6.79, 5.064, 13.142], [6.878, 2.509, 11.844], [9.643, 5.62, 16.733], [8.306, 10.496, 13.607], [1.26, 7.154, 16.702], [3.28, 7.384, 16.442], [7.368, 4.626, 17.277], [2.777, 5.306, 14.125]]}, "run_times": ["melt and quench of 2 cells with the learned potential PET-MAD, 64 runs (156 atoms): 2,082 to 5,046 s each on 4 vCPUs (AMD EPYC, Intel Xeon).", "r²SCAN relaxation, 124 runs (156 atoms): 103 to 966 s each on 16 vCPUs (AMD EPYC, Intel Xeon).", "HSE06 single point, 4 runs (156 atoms): 426 to 676 s each on 16 vCPUs (AMD EPYC, Intel Xeon)."]}